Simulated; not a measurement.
{"formula": "Ca2MgWN4", "space_group": "Pmn2_1", "property": "phonon spectrum", "method": {"name": "harmonic phonons by finite displacements in r²SCAN", "program": "Our DFT code for the forces and phonopy 4.13 for the interpolation, with our own scripts for the force constants and sums", "known_error": "In our tests of r²SCAN, 11 of 136 crystals with a measured structure had an imaginary mode, and in 7 crystals whose lowest mode was at 20i to 73i cm⁻¹, VASP's lay within 9 cm⁻¹ of it."}, "notes": ["The LO–TO splitting is from Born charges and ε∞ found by perturbation theory in our DFT code with r²SCAN.", "The optical frequencies at Γ are without the shift of the longitudinal modes.", "The zone's boundary is listed only where a wave doubles the cell.", "A negative frequency is an imaginary one.", "Wavevectors q are in the reciprocal axes of the conventional cell.", "The values leave out spin–orbit coupling.", "The remaining notes are on the crystal's structure and ground state.", "The gap in r²SCAN is typically 20 to 30% too narrow, by our tests."], "caution": "Some of these results are doubtful; see the notes after them.", "values": {"has_imaginary_modes": null, "highest_frequency_cm-1": 927, "optical_frequencies_at_gamma_cm-1": [102, 120, 130, 140, 170, 178, 181, 204, 205, 206, 209, 218, 243, 261, 263, 270, 278, 300, 308, 324, 334, 335, 345, 369, 371, 382, 388, 424, 452, 461, 464, 468, 476, 500, 511, 537, 546, 652, 702, 709, 752, 761, 784, 905, 913], "highest_longitudinal_frequency_at_gamma_cm-1": 926, "frequencies_at_zone_boundary_cm-1": {"q = (0, 1/2, 0)": [-3, 79, 93, 101, 107, 116, 129, 162, 171, 172, 198, 205, 211, 212, 235, 235, 254, 256, 258, 280, 299, 304, 322, 326, 337, 345, 374, 376, 377, 397, 434, 450, 459, 467, 472, 503, 503, 522, 542, 548, 651, 696, 735, 756, 766, 836, 910, 927], "q = (1/2, 0, 0)": [64, 64, 80, 80, 114, 114, 173, 173, 184, 184, 205, 205, 214, 214, 231, 231, 253, 253, 269, 269, 296, 296, 329, 329, 352, 352, 371, 371, 391, 391, 438, 438, 463, 463, 477, 477, 515, 515, 540, 540, 699, 699, 771, 771, 772, 772, 910, 910], "q = (0, 0, 1/2)": [84, 84, 90, 90, 103, 103, 119, 119, 134, 134, 180, 180, 208, 208, 218, 218, 235, 235, 267, 267, 320, 320, 339, 339, 340, 340, 390, 390, 399, 399, 444, 444, 466, 466, 491, 491, 515, 515, 548, 548, 672, 672, 727, 727, 812, 812, 920, 920], "q = (1/2, 0, 1/2)": [88, 88, 102, 102, 108, 108, 116, 116, 161, 161, 174, 174, 186, 186, 235, 235, 248, 248, 277, 277, 304, 304, 321, 321, 361, 361, 368, 368, 406, 406, 435, 435, 473, 473, 487, 487, 530, 530, 546, 546, 698, 698, 712, 712, 806, 806, 920, 920], "q = (1/2, 1/2, 0)": [88, 88, 97, 97, 126, 126, 155, 155, 170, 170, 213, 213, 217, 217, 225, 225, 248, 248, 274, 274, 280, 280, 315, 315, 358, 358, 376, 376, 390, 390, 434, 434, 460, 460, 493, 493, 519, 519, 542, 542, 682, 682, 753, 753, 794, 794, 916, 916], "q = (0, 1/2, 1/2)": [90, 90, 97, 97, 110, 110, 130, 130, 165, 165, 165, 165, 180, 180, 182, 182, 255, 255, 284, 284, 292, 292, 347, 347, 352, 352, 376, 376, 393, 393, 446, 446, 468, 468, 484, 484, 524, 524, 545, 545, 668, 668, 753, 753, 800, 800, 922, 922], "q = (1/2, 1/2, 1/2)": [102, 102, 105, 105, 119, 119, 130, 130, 158, 158, 169, 169, 193, 193, 209, 209, 235, 235, 284, 284, 299, 299, 323, 323, 361, 361, 384, 384, 387, 387, 430, 430, 471, 471, 498, 498, 516, 516, 538, 538, 712, 712, 727, 727, 796, 796, 922, 922]}, "dispersion_cm-1": {"(ζ, 0, 0)": {"ζ = 0": [0, 0, 0, 102, 120, 130, 140, 170, 178, 181, 204, 206, 209, 212, 218, 243, 261, 270, 278, 293, 300, 308, 324, 334, 335, 345, 369, 371, 382, 388, 424, 452, 461, 464, 476, 482, 511, 512, 537, 546, 702, 709, 752, 761, 784, 784, 905, 913], "ζ = 1/4*": [23, 39, 66, 104, 113, 119, 154, 163, 188, 193, 199, 205, 208, 214, 232, 234, 248, 263, 279, 281, 295, 304, 327, 332, 340, 354, 367, 375, 386, 388, 428, 449, 459, 469, 472, 481, 513, 514, 538, 544, 700, 705, 759, 764, 780, 781, 907, 912], "ζ = 1/2": [64, 64, 80, 80, 114, 114, 173, 173, 184, 184, 205, 205, 214, 214, 231, 231, 253, 253, 269, 269, 296, 296, 329, 329, 352, 352, 371, 371, 391, 391, 438, 438, 463, 463, 477, 477, 515, 515, 540, 540, 699, 699, 771, 771, 772, 772, 910, 910]}, "(0, ζ, 0)": {"ζ = 0": [0, 0, 0, 102, 120, 130, 140, 170, 178, 181, 205, 206, 206, 209, 218, 249, 263, 270, 276, 278, 301, 308, 324, 334, 337, 345, 369, 371, 382, 388, 424, 460, 464, 468, 476, 494, 500, 511, 537, 552, 652, 702, 709, 761, 773, 845, 905, 926], "ζ = 1/4*": [-4, 46, 77, 103, 121, 125, 126, 156, 176, 179, 201, 202, 212, 218, 221, 240, 252, 255, 277, 287, 298, 307, 323, 329, 335, 345, 372, 374, 380, 392, 428, 457, 466, 467, 470, 499, 501, 516, 539, 551, 651, 699, 721, 760, 770, 841, 908, 926], "ζ = 1/3": [-4, 60, 97, 102, 112, 115, 126, 158, 175, 175, 200, 209, 214, 214, 222, 238, 245, 257, 279, 280, 298, 306, 323, 327, 336, 345, 373, 376, 379, 394, 430, 454, 463, 466, 471, 501, 502, 519, 540, 550, 651, 698, 727, 759, 767, 838, 909, 926], "ζ = 1/2": [-3, 79, 93, 101, 107, 116, 129, 162, 171, 172, 198, 205, 211, 212, 235, 235, 254, 256, 258, 280, 299, 304, 322, 326, 337, 345, 374, 376, 377, 397, 434, 450, 459, 467, 472, 503, 503, 522, 542, 548, 651, 696, 735, 756, 766, 836, 910, 927]}, "(0, 0, ζ)": {"ζ = 0": [0, 0, 0, 102, 120, 130, 140, 170, 178, 182, 204, 205, 209, 218, 236, 243, 261, 263, 270, 278, 300, 308, 324, 335, 339, 345, 371, 382, 388, 388, 438, 452, 461, 464, 468, 500, 501, 511, 538, 546, 652, 702, 711, 752, 784, 850, 911, 913], "ζ = 1/4*": [49, 53, 78, 98, 113, 118, 118, 158, 163, 164, 167, 189, 204, 215, 230, 238, 244, 256, 267, 268, 314, 319, 328, 335, 341, 346, 380, 388, 391, 396, 439, 450, 465, 467, 471, 501, 507, 513, 543, 547, 656, 693, 715, 741, 794, 836, 916, 917], "ζ = 1/2": [84, 84, 90, 90, 103, 103, 119, 119, 134, 134, 180, 180, 208, 208, 218, 218, 235, 235, 267, 267, 320, 320, 339, 339, 340, 340, 390, 390, 399, 399, 444, 444, 466, 466, 491, 491, 515, 515, 548, 548, 672, 672, 727, 727, 812, 812, 920, 920]}}, "density_of_states": {"bin_width_cm-1": 50, "percent_of_modes": [1, 6, 10, 10, 10, 7, 9, 10, 4, 9, 8, 0, 0, 3, 4, 3, 2, 0, 4], "percent_imaginary": "<0.1"}, "mean_frequency_cm-1": null, "zero_point_energy_meV_per_atom": null, "vibrational_entropy_J_per_K_mol_atoms": null, "isochoric_heat_capacity_J_per_K_mol_atoms": null}, "structure": {"cell": {"a": 7.071, "b": 6.418, "c": 5.427}, "sites": [["Ca", "4b", 0.2471, 0.1762, 0], ["Mg", "2a", 0, 0.3476, 0.4828], ["W", "2a", 0, 0.6616, 0.9754], ["N", "2a", 0, 0.3936, 0.104], ["N", "2a", 0, 0.6379, 0.6376], ["N", "4b", 0.2273, 0.8069, 0.0517]], "relaxed_in": "r²SCAN", "starting_structure": "a calculated one from the Alexandria database"}, "ground_state": {"method": "r²SCAN", "program": "our DFT code", "energy_above_hull_meV_per_atom": 35, "magnetic_order": "none"}, "notes_on_the_results": {"notes": ["The force constants are from frozen waves at 8 distinct wavevectors, on a superlattice that is at least 10 Å across. One more wave was calculated, where the interpolation was imaginary.", "It isn't settled whether any mode is imaginary. The lowest calculated mode is 4i cm⁻¹ at q = (0, 1/3, 0). That mode's stiffness is within the calculation's noise of zero. It has 54% of its kinetic energy on W, 23% on Ca and 17% on N, and moves the atoms mostly along a.", "The sums over the modes don't count as values, since they need every mode to be real, which is in doubt. With every imaginary mode taken as a real one of the same size, the sums over the zone give a mean frequency of 378 cm⁻¹, a zero-point energy of 70.3 meV per atom, and at 298 K an entropy of 19.0 and a heat capacity of 18.6 J/(K·mol of atoms). The lowest gap in the spectrum runs from 406 to 424 cm⁻¹.", "The dispersion's lines are in the reciprocal axes of the conventional cell, and run from Γ up to the wave that doubles the primitive cell. A point with * is interpolated, which is least sure for the lowest branches, and can make a real mode imaginary. At ζ = 0 the longitudinal modes have their shift for that direction. Here the interpolation may well make the lowest modes too soft."]}, "run_times": {"this_property": ["Our DFT code, r²SCAN single point, 2 runs (16 atoms): 19 s (72 k-points) and 23 s (96 k-points) on 4 vCPUs (AMD EPYC).", "Our DFT code, r²SCAN single point, 146 runs: from 9 s (16 atoms, 96 k-points) to 81 s (48 atoms, 24 k-points) on 16 vCPUs, summing to 53 min.", "Our DFT code, r²SCAN DFPT permittivity and Born charges with their ground state (16 atoms, 48 k-points, further k-points of its own for the field's response): 16 s on 16 vCPUs (AMD EPYC).", "phonopy, phonon spectrum and thermal properties from given force constants (16 atoms): 4 s on 4 vCPUs (AMD EPYC).", "phonopy, phonon density of states from given force constants (16 atoms): 2 s on 4 vCPUs (AMD EPYC).", "phonopy, phonon dispersion from given force constants (16 atoms): 2 s on 4 vCPUs (AMD EPYC).", "Together these used 14 vCPU-hours."]}}